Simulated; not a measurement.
{"formula": "MgZr3Mn2", "space_group": "P4/mmm", "property": "magnetocrystalline anisotropy and orbital moments", "method": {"name": "r²SCAN with spin–orbit coupling, in the projected form, by second variation, summed by tetrahedra", "program": "dft", "known_error": "On 20 ferromagnetic metals in our tests, given their measured structures and orders, it had the measured easy direction for 16 and the anisotropy constant within a factor of two for 10, but another order can reverse its sign. r²SCAN has no unique form for spins that can tilt. On 60 random magnets with small cells, in the DFT code but with smearing, older PAW data and coarser k-meshes, the spin–orbit part in its multicollinear form, which we trust less, differed from the projected form's by a median of 21%, and had the other sign for 6. In the projected form, second variation came within 10% of self-consistent runs for 56 of the 58 of those that had both."}, "notes": ["The anisotropy is for 0 K, and includes the dipolar energy. We haven't tested the orbital moments against measurements.", "An element's sites are numbered as they come in the structure.", "The remaining notes are on the crystal's structure and ground state.", "r²SCAN can give a metal moments that are too large, or that the real one lacks, and can choose the wrong order.", "r²SCAN's large moments on Mn made several metals' volumes over 5% too large in our tests."], "caution": "Some of these results are doubtful; see the notes after them.", "values": {"anisotropy_constant_MJ_per_m3": -0.0074, "anisotropy_energy_meV_per_magnetic_atom": -0.0028, "easy_plane_at_right_angles_to": "c", "direction_is_clear_of_the_k_point_error": false, "spin_magnetisation_T": 0.49, "orbital_moments_μB": {"spins along c": {"Zr1": -0.027, "Zr2": -0.018, "Mn": -0.004}, "spins along a": {"Zr1": -0.015, "Zr2": -0.011, "Mn": -0.001}}}, "structure": {"cell": {"a": 3.069, "c": 12.984}, "sites": [["Mg", "1a", 0, 0, 0], ["Zr", "1d", 0.5, 0.5, 0.5], ["Zr", "2h", 0.5, 0.5, 0.1947], ["Mn", "2g", 0, 0, 0.3437]], "relaxed_in": "r²SCAN", "starting_structure": "a calculated one from the Alexandria database"}, "ground_state": {"method": "r²SCAN", "program": "dft", "energy_above_hull_meV_per_atom": 86, "magnetic_order": "ferrimagnetic", "kind_of_order_is_decided_in_this_method": false}, "notes_on_the_results": {"notes": ["Spin–orbit coupling is added to the collinear state by second variation. In r²SCAN the spin moments within atomic spheres are Zr1 −0.63, Zr2 −0.47, Mn 3.76 μB. The magnetic atoms are taken to be those of Mn.", "The spins come out lying in the plane at right angles to c. Along c they cost 0.0028 meV per magnetic atom more, so K = −0.0074 MJ/m³, to within about 0.0232 from the k-points and how they are summed. K is too near its error, so which direction is easier isn't settled.", "In meV per magnetic atom, the energy along a less that along c is made of +0.115 from spin–orbit coupling in second variation with smearing, −0.003 from removing the smearing and −0.115 from the dipolar fields between the atoms (without a sample's shape). Half the change in each element's spin–orbit energy is Mg +0.001, Zr +0.136, Mn −0.024. That splits what two elements cause together equally between them, and would add up to the first part if second order were exact.", "Orbital moments are means over a site's atoms, projected on orthogonalised (Löwdin) atomic orbitals, in second variation, and positive where parallel to the atom's spin.", "The anisotropy field 2|K|/M would be 0.0378 T, but no field, magnetic hardness or energy product is given as a value, since K's sign isn't settled.", "The dipolar part is summed over the spin density of the run without spin–orbit coupling. It leaves out each atom's field on itself, taking an atom to be all the points that lie nearest to it. With touching spheres as the atoms, it would be −0.114 meV per magnetic atom, in place of −0.115.", "In its projected form, r²SCAN sees the spin density only along the direction that is being tested, so a tilt of the spins away from that direction has no exchange field.", "The finest k-mesh has 2,304 points. The directions' energies are summed on it by tetrahedra, which have no smearing but converge more slowly with the k-mesh. The density, the spin and orbital moments and the elements' shares have a Gaussian smearing of 0.1 eV. The PAW data and the cutoff, of 528 eV, are the defaults of the DFT code.", "The remaining notes are on the crystal's structure and ground state.", "The crystal's relaxation moved far from the starting structure.", "The magnetic order is undecided, since the lowest states are too close to rank with confidence."]}, "run_times": {"this_property": ["r²SCAN single point (6 atoms, 288 k-points, spin-polarised): 19 s on 4 vCPUs (Intel Xeon).", "NumPy and SciPy, dipolar sum over the spin density: 4 s on 4 vCPUs (Intel Xeon).", "r²SCAN single point with force-theorem magnetic anisotropy, continued from the converged state (6 atoms, 288 k-points, 2,304-point k-mesh for the non-self-consistent bands, spin-polarised): 1.8 min on 4 vCPUs (Intel Xeon).", "Together these used 8.6 vCPU-minutes."]}}